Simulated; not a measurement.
{"formula": "TaCo5", "space_group": "Cmmm", "property": "electric field gradients and quadrupole couplings", "method": {"name": "r²SCAN", "program": "dft", "known_error": "In our tests on 74 crystals, none a known magnet or with a U, 83 quadrupole couplings lay typically 10% from the measured ones, but small ones can be far off, and in four salts with nearly degenerate d orbitals Fe's Mössbauer splittings were mostly 1.6 to 3 times too large."}, "notes": ["The gradients are for atoms at rest. Vzz is the tensor's principal value of largest size. A coupling is the size of eQVzz/h, for the isotope's tabulated quadrupole moment Q (Stone, IAEA, INDC(NDS)-0833, 2021). A site's number counts its element's sites in the structure's order.", "Spin–orbit coupling is left out, which can move the gradients at and beside Ta. In our tests it moved some heavy elements' by next to nothing, and Bi's in Bi₂Se₃ by over half.", "The gradients are those of the magnetic state, whose order, uneven filling of the orbitals or slight distortion can give a site a gradient or an asymmetry that the structure's symmetry forbids. Where it makes a site's atoms differ, the largest is given. An NQR line leaves out the hyperfine field of that order, which would split it.", "The remaining notes are on the crystal's structure and ground state.", "r²SCAN puts the magnetic metals Cr, Fe and Co too low in energy beside many of their compounds, so one that has been made can seem unstable, most of all where that element is among its competing phases.", "r²SCAN can give a metal moments that are too large, or that the real one lacks, and can choose the wrong order."], "caution": "Some of these results are doubtful; see the notes after them.", "structure": {"cell": {"a": 3.558, "b": 10.997, "c": 3.574}, "sites": [["Ta", "2a", 0, 0, 0], ["Co", "2c", 0.5, 0, 0.5], ["Co", "4i", 0, 0.3246, 0], ["Co", "4j", 0, 0.1747, 0.5]], "relaxed_in": "r²SCAN", "starting_structure": "a calculated one from the Alexandria database"}, "values": {"sites": {"Ta": {"Vzz_1e21_V_per_m2": -2.32, "asymmetry": 0.47, "isotope": "181Ta", "quadrupole_coupling_size_MHz": 178, "highest_NQR_line_MHz": 37.2}, "Co1": {"Vzz_1e21_V_per_m2": -3.48, "asymmetry": 0.18, "Vzz_axis": "along b", "isotope": "59Co", "quadrupole_coupling_size_MHz": 35.3, "highest_NQR_line_MHz": 7.55}, "Co2": {"Vzz_1e21_V_per_m2": -2.3, "asymmetry": 0.14, "Vzz_axis": "along b", "isotope": "59Co", "quadrupole_coupling_size_MHz": 23.3, "highest_NQR_line_MHz": 4.99}, "Co3": {"Vzz_1e21_V_per_m2": 0.7, "asymmetry": 0.49, "Vzz_axis": "along b", "isotope": "59Co", "quadrupole_coupling_size_MHz": 7.11, "highest_NQR_line_MHz": 1.49}}}, "ground_state": {"method": "r²SCAN", "program": "dft", "energy_above_hull_meV_per_atom": 62, "magnetic_order": "ferromagnetic"}, "notes_on_the_results": {"notes": ["By Löwdin's projections, Co1's d orbitals hold 7.89 electrons, and dxy + dx²−y² − (dxz + dyz)/2 − dz² is −0.06, with z along the axis of Vzz; Co2's d orbitals hold 7.76 electrons, and dxy + dx²−y² − (dxz + dyz)/2 − dz² is −0.08, with z along the axis of Vzz; Co3's d orbitals hold 7.81 electrons, and dxy + dx²−y² − (dxz + dyz)/2 − dz² is +0.04, with z along the axis of Vzz. These counts move charge from anions to cations, so they compare only between sites with like neighbours, and to about 0.03 electron. A positive imbalance makes Vzz more positive, but uneven p orbitals, which aren't counted, often outweigh it.", "At Ta, a coarser mesh of k-points may change the gradient by up to a quarter, or by 0.04 × 10²¹ V/m² where it is small."]}, "run_times": {"this_property": ["r²SCAN single point with electric field gradients, 2 runs (6 atoms, spin-polarised): 44 s (2,700 k-points) and 2.4 min (5,760 k-points) on 16 vCPUs.", "r²SCAN single point (6 atoms, 1,344 k-points, spin-polarised): 96 s on 4 vCPUs (AMD EPYC).", "Together these used 56 vCPU-minutes."]}}